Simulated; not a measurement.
{"formula": "Y11Mg9Pt4", "space_group": "Cmmm", "property": "electric field gradients and quadrupole couplings", "method": {"name": "r²SCAN", "program": "dft", "known_error": "These runs use the DFT code's usual PAW data, as the ground state did."}, "notes": ["The gradients are for atoms at rest. Vzz is the tensor's principal value of largest size. A coupling is the size of eQVzz/h, for the isotope's tabulated quadrupole moment Q (Stone, IAEA, INDC(NDS)-0833, 2021). A site's number counts its element's sites in the structure's order.", "Spin–orbit coupling is left out, which can move the gradients at and beside Pt. In our tests it moved some heavy elements' by next to nothing, and Bi's in Bi₂Se₃ by over half.", "We haven't compared a gradient at Pt with measurement, so the known error doesn't cover it.", "The gradients are those of the magnetic state, whose order, uneven filling of the orbitals or slight distortion can give a site a gradient or an asymmetry that the structure's symmetry forbids. Where it makes a site's atoms differ, the largest is given. An NQR line leaves out the hyperfine field of that order, which would split it."], "caution": "Some of these results are doubtful; see the notes after them.", "structure": {"cell": {"a": 14.749, "b": 22.288, "c": 3.699}, "sites": [["Y", "2a", 0, 0, 0], ["Y", "4g", 0.3104, 0, 0], ["Y", "4i", 0, 0.1583, 0], ["Y", "4i", 0, 0.3728, 0], ["Y", "8p", 0.2471, 0.1684, 0], ["Mg", "2c", 0.5, 0, 0.5], ["Mg", "8q", 0.1059, 0.2614, 0.5], ["Mg", "8q", 0.1464, 0.071, 0.5], ["Pt", "8q", 0.1497, 0.3998, 0.5]], "relaxed_in": "r²SCAN", "starting_structure": "a guess, made by putting other elements into another crystal's structure, and relaxing or resizing it with learned potentials"}, "values": {"sites": {"Y1": {"Vzz_1e21_V_per_m2": 4.08, "asymmetry": 0.68}, "Y2": {"Vzz_1e21_V_per_m2": 6.71, "asymmetry": 0.19}, "Y3": {"Vzz_1e21_V_per_m2": -0.87, "asymmetry": 0.1}, "Y4": {"Vzz_1e21_V_per_m2": 6.88, "asymmetry": 0.03}, "Y5": {"Vzz_1e21_V_per_m2": 4.39, "asymmetry": 0.05}, "Mg1": {"Vzz_1e21_V_per_m2": 0.93, "asymmetry": 0.11, "isotope": "25Mg", "quadrupole_coupling_size_MHz": 4.46, "highest_NQR_line_MHz": 1.33}, "Mg2": {"Vzz_1e21_V_per_m2": -0.55, "asymmetry": 0.75, "isotope": "25Mg", "quadrupole_coupling_size_MHz": 2.63, "highest_NQR_line_MHz": 0.725}, "Mg3": {"Vzz_1e21_V_per_m2": -0.38, "asymmetry": 0.9, "isotope": "25Mg", "quadrupole_coupling_size_MHz": 1.81, "highest_NQR_line_MHz": 0.487}, "Pt": {"Vzz_1e21_V_per_m2": 28.2, "asymmetry": 0.42, "Vzz_axis": "along c"}}}, "ground_state": {"method": "r²SCAN", "program": "dft", "energy_above_hull_meV_per_atom": 0, "magnetic_order": "ferromagnetic", "kind_of_order_is_decided_in_this_method": false}, "notes_on_the_results": {"notes": ["By Löwdin's projections in the DFT code, Pt's d orbitals hold 9.08 electrons, and dxy + dx²−y² − (dxz + dyz)/2 − dz² is +0.01, with z along the axis of Vzz. These counts move charge from anions to cations, so they compare only between sites with like neighbours, and to about 0.03 electron. A positive imbalance makes Vzz more positive, but uneven p orbitals, which aren't counted, often outweigh it.", "The gradient at Pt is what is left of large parts that cancel.", "At Y1, Y2, Y3, Y4, Y5, Mg1, Mg2 and Mg3, a coarser mesh of k-points may change the gradient by up to a quarter, or by 0.04 × 10²¹ V/m² where it is small.", "Where the asymmetry is near 1, Vzz's sign and axis say little.", "The remaining notes are on the crystal's structure and ground state.", "The magnetic order is undecided, since the lowest states are too close to rank with confidence. DFT often gives a metal weak moments that the real one lacks, so this one's may not be real."]}, "run_times": {"this_property": ["r²SCAN single point with electric field gradients (24 atoms, 288 k-points, spin-polarised): 2.3 min on 16 vCPUs (Intel Xeon).", "r²SCAN single point with electric field gradients on a coarser k-mesh as a check (24 atoms, 168 k-points, spin-polarised): 4.5 min on 16 vCPUs (Intel Xeon).", "r²SCAN single point (24 atoms, 176 k-points, spin-polarised): 3.2 min on 16 vCPUs (Intel Xeon).", "Together these used 2.7 vCPU-hours."]}}